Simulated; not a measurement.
{"formula": "Bi(BF4)3", "space_group": "P6_3/m", "property": "point defect", "of": {"defect": "Si on B's site"}, "method": {"name": "HSE06 supercell at one k-point, with the atoms held where r²SCAN left them after a search in PBEsol, and corrected for its size", "program": "VASP 6.6.1, with our DFT code for the band gap and the permittivities, and pydefect 0.10.1 for the correction"}, "notes": ["Charges from +1 to −3 were calculated, in a supercell of 96 atoms whose images lie 10.6 Å apart. There, at one mean-value k-point, away from Γ, VASP relaxed 20 defect structures with PBEsol, and then, with r²SCAN, the best at each charge that the defect held. A relaxation stops, often at its first step in the second functional, once it is predicted to gain under 4 meV more in the first or 8 meV in the second, and that gain is counted. One that runs out of steps may have up to 50 meV left. The size correction (after Kumagai and Oba) uses a static permittivity of 7.1 to 12.9 by axis.", "Only the nearest neighbours are listed, so longer bonds may be left out.", "In such a compound of Bi, HSE06's gap may be too wide as well as too narrow, and the levels' depths err with it.", "The remaining notes are on the crystal's structure and ground state.", "Without spin–orbit coupling, the gap in r²SCAN of a compound of Pb, Bi or Po can be far wider than the real one, as it is in PbTe and Bi₂Te₃.", "With spin–orbit coupling a gap in r²SCAN is usually too narrow, so it needn't be nearer the real one than the gap without."], "caution": "Some of these results are doubtful; see the notes after them.", "values": {"host_band_gap_eV": 7.96, "stable_charges": null, "transition_levels": [{"charges": "+1/-1", "above_valence_band_eV": null, "below_conduction_band_eV": null}, {"charges": "-1/-3", "above_valence_band_eV": null, "below_conduction_band_eV": null}]}, "structure": {"cell": {"a": 8.947, "c": 5.754}, "sites": [["Bi", "2c", "1/3", "2/3", 0.25], ["B", "6h", 0.3836, 0.0923, 0.25], ["F", "6h", 0.0245, 0.4738, 0.25], ["F", "6h", 0.2123, 0.0115, 0.25], ["F", "12i", 0.2018, 0.7456, 0.5515]], "relaxed_in": "r²SCAN", "starting_structure": "a guess, made by putting other elements into another crystal's structure, and relaxing or resizing it with learned potentials"}, "ground_state": {"method": "r²SCAN", "program": "our DFT code", "energy_above_hull_meV_per_atom": 0, "magnetic_order": "none"}, "notes_on_the_results": {"notes": ["VASP then ran HSE06 on five of the defect's structures and on the perfect cell, with the atoms held. Those are the states that were stable in r²SCAN or might become so, and the hybrid hasn't tested any other charge. The valence-band top is the perfect cell's highest level, moved by r²SCAN's step from its k-point to the true top, and the gap of 8.0 eV is HSE06's by our DFT code. These values leave out spin–orbit coupling, which narrows the ground state's gap by 1.62 eV.", "The study in r²SCAN has these doubts. At a charge of −1, but for the move of the conduction-band bottom to HSE06's, electrons are bound hardly more deeply than in the perfect crystal, if at all, and may lie on the host. So that charge isn't counted. At a charge of −3, but for the move of the conduction-band bottom to HSE06's, electrons are bound hardly more deeply than in the perfect crystal, if at all, and may lie on the host. So that charge isn't counted. Whether a charge more negative than +1 is stable isn't known, since that turns on an energy that this method can't give. The hybrid ran only on its structures, so a level beside a charge of −1 and −3 isn't settled here either.", "As the Fermi level rises through the gap, the defect's charge seems to go from +1 to −1, then −3. (+1/−1) isn't settled, and came out 5.95 eV above the valence-band top and 2.00 eV below the conduction-band bottom. It takes more than one electron at once (negative U), and there the charge 0 lies 0.34 eV higher. (−1/−3) isn't settled, and came out 6.61 eV above the valence-band top and 1.34 eV below the conduction-band bottom. It takes more than one electron at once (negative U), and there the charge −2 lies 0.50 eV higher.", "Counting from the valence-band top, the study from r²SCAN's energies, in the same gap, has (+1/−1) at 5.98 eV; (−1/−3) at 6.69 eV. Not all of that study's levels are settled.", "At a charge of +1, it has 4 F at 1.54 to 1.58 Å, where B had 4 F at 1.33 to 1.43 Å, and lies 0.3 Å off the site. At a charge of −1, it has 4 F at 1.59 to 1.86 Å, where B had 4 F at 1.33 to 1.43 Å, and lies 0.5 Å off the site, and one F atom has moved 1.8 Å off its site. At a charge of −3, it has 3 F at 1.57 to 1.66 Å, where B had 4 F at 1.33 to 1.43 Å (of which 1 F is now 2.57 Å away), and lies 1.4 Å off the site, and one Bi atom has moved 1.9 Å towards the defect's site.", "At a charge of −1 and −3 at least one starting structure didn't settle, or rearranged the whole cell, and is left out."], "on_the_method": {"known_error": "Twenty donors' levels were 0.13 eV from measured ones on average, but the eight deeper than 0.1 eV were 0.3 off and the worst 1.2."}}, "run_times": {"this_property": ["Our DFT code, HSE06 single point with band energies (32 atoms, 36 k-points, bands at 1 k-point): 1.9 min on 16 vCPUs (AMD EPYC).", "Our DFT code, r²SCAN single point with band energies (32 atoms, 80 k-points, bands at 4 k-points): 8 s on 16 vCPUs (AMD EPYC).", "Our DFT code, r²SCAN DFPT Γ-point phonons, permittivity and Born charges with their ground state (32 atoms, 36 k-points, further k-points of its own for the field's response): 67 s on 16 vCPUs (AMD EPYC).", "pydefect, finite-size charge corrections, 29 runs: 2 to 4 s each on 4 vCPUs, summing to 69 s.", "Its runs, timed or not, include those on the perfect crystal, and the semilocal search for the defect's structures."]}}